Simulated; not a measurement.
{"formula": "MnPt5P", "space_group": "P4/mmm", "property": "magnetic moments under pressure", "method": {"name": "r²SCAN, from cells of slightly less and more volume with the shape and atoms relaxed, at 0 K", "program": "dft", "known_error": "In our tests of r²SCAN on three strongly magnetic metals, the net moment's fall with pressure was within 12% of the measured one in two of them, but three times too small in YFe₂, and in 29 crystals whose d ln m/d ln V was 1 or more, another meta-GGA found no magnetic order in half, and typically differed by a factor of two in the rest."}, "notes": ["The values leave out spin–orbit coupling.", "The remaining notes are on the crystal's structure and ground state.", "r²SCAN can give a metal moments that are too large, or that the real one lacks, and can choose the wrong order."], "values": {"log_moment_slope_with_log_volume": 0.23, "hydrostatic_bulk_modulus_GPa": 227}, "structure": {"cell": {"a": 3.91, "c": 6.933}, "sites": [["Mn", "1a", 0, 0, 0], ["Pt", "1c", 0.5, 0.5, 0], ["Pt", "4i", 0, 0.5, 0.2909], ["P", "1d", 0.5, 0.5, 0.5]], "relaxed_in": "r²SCAN", "starting_structure": "a calculated one, made by putting other elements into a structure from the Materials Project or the Crystallography Open Database and relaxing it with the learned potential PET-OMat"}, "ground_state": {"method": "r²SCAN", "program": "dft", "energy_above_hull_meV_per_atom": 0, "magnetic_order": "ferromagnetic"}, "notes_on_the_results": {"notes": ["With 2% less and more volume (steps of 0.02 in ln V), and the shape and atoms relaxed, in the same magnetic order, the pressure changes by +4.77 and −4.29 GPa, which is a bulk modulus of 227 GPa. Each 1% of volume changes a by 0.31% and c by 0.37%.", "The integral of the spin density's size, which is 0.73 μB per atom, changes by −0.46% when squeezed and by +0.44% when stretched, so d ln m/d ln V is 0.23. The net moment changes by −0.023 and +0.023 μB per formula unit."]}, "run_times": {"this_property": ["r²SCAN relaxation in a fixed cell, 5 runs (7 atoms, 810 k-points, spin-polarised): from 8 s (1 step) to 14 s (3 steps) on 16 vCPUs (AMD EPYC), summing to 57 s."]}}